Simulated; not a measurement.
{"formula": "Ba8Ca", "space_group": "I4/mmm", "property": "magnetic moments under pressure", "method": {"name": "r²SCAN, from cells of slightly less and more volume with the shape and atoms relaxed, at 0 K", "program": "dft", "known_error": "In our tests of r²SCAN on three strongly magnetic metals, the net moment's fall with pressure was within 12% of the measured one in two of them, but three times too small in YFe₂, and in 29 crystals whose d ln m/d ln V was 1 or more, another meta-GGA found no magnetic order in half, and typically differed by a factor of two in the rest."}, "caution": "Some of these results are doubtful; see the notes after them.", "values": {"log_moment_slope_with_log_volume": -0.18, "hydrostatic_bulk_modulus_GPa": 8.7}, "structure": {"cell": {"a": 13.39, "c": 6.421}, "sites": [["Ba", "8h", 0.3367, 0.3367, 0], ["Ba", "8i", 0.3283, 0, 0], ["Ca", "2a", 0, 0, 0]], "relaxed_in": "r²SCAN", "starting_structure": "a calculated one from the Alexandria database"}, "ground_state": {"method": "r²SCAN", "program": "dft", "energy_above_hull_meV_per_atom": 14, "magnetic_order": "ferromagnetic", "kind_of_order_is_decided_in_this_method": false}, "notes_on_the_results": {"notes": ["With 2% less and more volume (steps of 0.02 in ln V), and the shape and atoms relaxed, in the same magnetic order, the pressure changes by +0.18 and −0.17 GPa, which is a bulk modulus of 8.7 GPa. Each 1% of volume changes a by 0.21% and c by 0.59%.", "The integral of the spin density's size, which is 0.52 μB per atom, changes by +0.34% when squeezed and by −0.36% when stretched, so d ln m/d ln V is −0.18. The net moment changes by +0.034 and −0.034 μB per formula unit.", "Its elastic constants didn't settle whether the structure is mechanically stable, and these results are for it with its symmetry kept.", "The remaining notes are on the crystal's structure and ground state.", "The magnetic order is undecided, since a rougher run with opposed spins, which are slight within the atomic spheres, ended near or below parallel spins and wasn't followed up. DFT often gives a metal weak moments that the real one lacks, so this one's may not be real."]}, "run_times": {"this_property": ["r²SCAN relaxation in a fixed cell, 7 runs (9 atoms, 160 k-points, spin-polarised): from 32 s to 46 s (both of those: 2 steps) on 16 vCPUs (AMD EPYC), summing to 4.5 min."]}}